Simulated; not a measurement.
{"formula": "Sc3TaFe8", "space_group": "P3m1", "property": "magnetic ground state among collinear orders", "method": {"name": "r²SCAN", "program": "dft", "known_error": "On metals of V to Ni other than oxides and halides in our tests, it told rightly whether a magnet has a net moment or is an antiferromagnet in 82 of 96, made strong magnets' net moments 14% too large on average, and gave moments to 13 of 22 that have no magnetic order. Its competing phases and elements may have used any of our builds. Put on one zero, their energies agreed within 0.13 meV per atom in nine of ten, but about one magnetic run in fifty ended in another state."}, "notes": ["The moments are spins alone, and a site's is that within a sphere whose radius is about 0.4 of its atom's shortest bond.", "A label such as Sc1 counts that element's sites, in the structure's order.", "The values with spin–orbit coupling rest on a further run, with no atom moved and the spins started along c. All the others leave it out.", "The polarisation is averaged over about 0.1 eV.", "Moments that are too large can reverse the polarisation's sign, as they do in iron.", "r²SCAN puts the magnetic metals Cr, Fe and Co too low in energy beside many of their compounds, so one that has been made can seem unstable, most of all where that element is among its competing phases.", "In our tests r²SCAN made most magnetic metals' net moments too large, a few by over half. A weak moment can be several times too large, and even a large one may not be real.", "The magnetic orders were compared without spin–orbit coupling, which is strong on Ta, and can change which is lowest."], "caution": "Some of these results are doubtful; see the notes after them.", "structure": {"cell": {"a": 4.951, "c": 8.08}, "sites": [["Sc", "1a", 0, 0, 0], ["Sc", "1a", 0, 0, 0.3754], ["Sc", "1b", "1/3", "2/3", 0.5001], ["Ta", "1b", "1/3", "2/3", 0.8747], ["Fe", "1c", "2/3", "1/3", 0.4361], ["Fe", "1c", "2/3", "1/3", 0.9375], ["Fe", "3d", 0.4989, 0.5011, 0.1825], ["Fe", "3d", 0.8344, 0.1656, 0.6914]], "relaxed_in": "r²SCAN", "starting_structure": "a calculated one, made by putting other elements into a structure from the Materials Project or the Crystallography Open Database and relaxing it with the learned potential PET-OMat"}, "values": {"magnetic_order": "ferrimagnetic", "kind_of_order_is_decided_in_this_method": true, "net_moment_μB_per_formula_unit": 14.27, "magnetisation_T": 0.97, "site_moments_μB": {"Sc1": -0.57, "Sc2": -0.66, "Sc3": -0.64, "Ta": -0.94, "Fe1": 2.58, "Fe2": 2.51, "Fe3": 2.48, "Fe4": 2.48}, "spin_polarisation_at_fermi_level_percent": 23, "with_spin_orbit": {"sizes_of_spin_moments_μB": {"Sc": 0.63, "Ta": 0.93, "Fe": 2.49}, "net_spin_moment_μB_per_formula_unit": 14.28}, "without_it_on_the_same_k_points": {"sizes_of_spin_moments_μB": {"Sc": 0.63, "Ta": 0.95, "Fe": 2.5}, "net_spin_moment_μB_per_formula_unit": 14.27}, "list_of_orders": [{"order": "the ground state's order (spins opposed in none of the Fe2–Fe3 pairs at 2.45 Å, none of the Fe2–Fe4 pairs at 2.45 Å, none of the Fe3–Fe3 pairs at 2.46 Å, none of the Fe1–Fe3 pairs at 2.50 Å, none of the Fe1–Fe4 pairs at 2.51 Å and all of the Fe3–Ta pairs at 2.86 Å)", "energy_meV_per_magnetic_atom": 0}, {"order": "spins opposed in none of the Fe2–Fe3 pairs at 2.45 Å, all of the Fe2–Fe4 pairs at 2.45 Å, none of the Fe3–Fe3 pairs at 2.46 Å, none of the Fe1–Fe3 pairs at 2.50 Å and none of the Fe1–Fe4 pairs at 2.51 Å (0.1 μB on Ta)", "energy_meV_per_magnetic_atom": 72}, {"order": "spins opposed in all of the Fe2–Fe3 pairs at 2.45 Å, none of the Fe2–Fe4 pairs at 2.45 Å, none of the Fe3–Fe3 pairs at 2.46 Å, none of the Fe1–Fe3 pairs at 2.50 Å, none of the Fe1–Fe4 pairs at 2.51 Å and none of the Fe3–Ta pairs at 2.86 Å (0.4 μB on Ta)", "energy_meV_per_magnetic_atom": 72}]}, "ground_state": {"method": "r²SCAN", "program": "dft", "energy_above_hull_meV_per_atom": 18}, "notes_on_the_results": {"notes": ["By their coarse meshes of k-points, the list's energies can be several meV off.", "The crystal lies 18 meV per atom above another structure of this formula, one from Alexandria in space group R3m.", "This is the lowest state found from 69 collinear starts. The list's distances and energies, per Fe, are from rougher runs with fewer k-points, on the structure relaxed from parallel spins. Some spins of a parallel start turned over by themselves, so there is no relaxed parallel state to compare with. The list leaves out further states, from +84 up."]}}